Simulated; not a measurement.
{"formula": "MnTaO5", "space_group": "Pnma", "property": "refractive index and optical absorption", "method": {"name": "r²SCAN+U by independent particles, moved to HSE06's gap, without excitons, local fields, phonons or spin–orbit coupling", "program": "dft", "known_error": "We have no test on magnets, and in our tests on 54 other crystals with direct gaps over 1.2 eV, it missed the refractive index measured below the gap by 3% on average."}, "notes": ["In a magnet one shift for all transitions is crude, and those within an ion's own shell, which colour many such crystals, are missing.", "The onsets share the error of HSE06's gap. In our tests on 44 magnetic insulators of 3d metals, HSE06 missed the measured gap, mostly an edge of absorption, by 0.7 eV on average, and was usually too wide.", "Coordinates of k are in the reciprocal axes of the conventional cell.", "The remaining notes are on the crystal's structure and ground state.", "In our tests on oxides, the gap in r²SCAN with a U missed measured ones by 0.5 eV on average, and was about as often too wide as too narrow.", "r²SCAN+U can choose the wrong magnetic order, or give one to a crystal that really has none."], "structure": {"cell": {"a": 11.726, "b": 5.525, "c": 6.895}, "sites": [["Mn", "4c", 0.1551, 0.25, 0.4708], ["Ta", "4c", 0.4421, 0.25, 0.6613], ["O", "4a", 0, 0, 0], ["O", "4c", 0.0832, 0.25, 0.683], ["O", "4c", 0.2956, 0.25, 0.5239], ["O", "8d", 0.123, 0.5005, 0.3485]], "relaxed_in": "r²SCAN+U (U = 1.7 eV on Mn)", "starting_structure": "a guess, made by putting other elements into another crystal's structure, and relaxing or resizing it with learned potentials"}, "values": {"refractive_index_at_long_wavelengths": 2.17, "electronic_permittivity": 4.73, "refractive_index_at_589_nm": 2.32, "refractive_index_at_589_nm_by_polarisation": {"along a": 2.31, "along b": 2.37, "along c": 2.29}, "birefringence_at_long_wavelengths": 0.055, "birefringence_at_589_nm": 0.079, "abbe_number": 8.7, "onset_of_direct_absorption_at_1_per_μm_eV": 2.95, "onset_above_band_gap_eV": 0.09, "onset_of_direct_absorption_at_10_per_μm_eV": 3.09, "direct_absorption_at_589_nm_per_μm": 0, "efficiency_of_an_ideal_solar_cell_0.5_μm_thick_by_direct_absorption_percent": 5.2}, "ground_state": {"method": "r²SCAN+U", "program": "dft", "energy_above_hull_meV_per_atom": 223, "magnetic_order": "antiferromagnetic"}, "notes_on_the_results": {"notes": ["Every transition is moved up by 1.20 eV, which makes the least direct gap 2.89 eV, as in HSE06. The band gap in HSE06 is 2.86 eV, and without phonons nothing is absorbed between the two.", "The transition across r²SCAN+U's least direct gap, at the zone-boundary point k = (0, 0.5, 0.5), is forbidden or nearly so: its Kane energy 2|p|²/m is under 0.01 eV. The first transition at that point whose mean Kane energy is 1 eV or more lies 1.47 eV higher.", "The polarisations' onsets lie close together: their spread, from where one reaches 1 per μm to where all do, is 0.08 eV.", "Up to 10 eV, the mean ε₂, smoothed by 0.1 eV, has peaks of 2.7 at 3.2 eV, 6.5 at 5.3 eV and 5.0 at 7.1 eV.", "Sunlight (AM1.5G) offers 2.7 mA/cm² above the band gap of 2.86 eV, of which a film 500 nm thick on a mirror, with no reflection at its front, absorbs 2.2. With only the radiative loss of a perfect absorber with that gap, a film's efficiency would be 5.2%."]}, "run_times": {"this_property": ["HSE06 single point with band energies (28 atoms, 18 k-points, bands at 8 k-points, spin-polarised): 91 s on 16 vCPUs (AMD EPYC).", "r²SCAN+U single point with independent-particle optics (28 atoms, 80 k-points, 40-point k-mesh for the optics, 248 bands, k·p interpolation between the k-points, spin-polarised): 2.5 min on 16 vCPUs (AMD EPYC).", "r²SCAN+U single point with independent-particle optics (28 atoms, 80 k-points, 1 k-point for the optics, 82 empty bands, spin-polarised): 1.9 min on 16 vCPUs (AMD EPYC).", "Together these used 96 vCPU-minutes."]}}